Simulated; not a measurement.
{"material": "amorphous Al₅₁La₃₃Ta₁₆ oxide", "nominal_atomic_percent": {"Al": 19.17, "La": 12.41, "O": 62.41, "Ta": 6.02}, "how_its_cells_were_made": "The learned potential PET-MAD-S 1.6 cooled 6 melts of about 100 atoms (starting temperature 3500 to 3800 K) at 76 to 83 K/ps, with its pressure corrected to DFT's, to 45% of their starting temperature, and then to 300 K in a few ps. VASP, in r²SCAN+rVV10 without spin, then relaxed each glass's atoms and volume at 0 K. Springs kept the hot anions from pairing. So fast a quench leaves more disorder than a real glass has, and the composition may really crystallise or unmix.", "cell": "Number 4 of 6. One cell's values scatter about the glass's.", "atoms_in_the_cell": {"Al": 20, "La": 12, "O": 63, "Ta": 6}, "structure": {"method": "A learned potential's quench, last relaxed in r²SCAN+rVV10 by our DFT code.", "cubic_cell_side_angstrom": 10.949, "positions_angstrom": {"Al": [[8.16, 9.04, 3.64], [9.14, 6.13, 4.78], [5.9, 9.98, 5.21], [1.31, 2.54, 2.07], [10.09, 0.37, 2.6], [0.9, 7.2, 10.9], [8.4, 9.9, 7.65], [6.61, 10.86, 10.37], [0.13, 0.26, 7.99], [4.06, 8.51, 7.41], [3.88, 0.58, 8.58], [1.51, 9.8, 10.92], [4.44, 1.54, 5.82], [7.22, 4.26, 6.75], [2.03, 10.42, 6.34], [4.3, 3.99, 1.47], [10.54, 1.2, 10.56], [3.92, 0.91, 0.3], [9.68, 3.06, 7.76], [5.57, 9.63, 1.98]], "La": [[9.01, 8.95, 10.86], [1.86, 3.53, 9.62], [6.99, 7.31, 6.83], [4.29, 7.11, 10.45], [9.47, 3.69, 1.96], [8.24, 1.35, 5.4], [0.03, 8.1, 3.19], [1.3, 2.8, 5.3], [6.25, 3.6, 9.81], [4.01, 7.46, 3.81], [0.25, 7.37, 7.26], [7.06, 6.32, 1.86]], "O": [[3.84, 3.12, 5.37], [4.02, 4.74, 8.93], [9.5, 0.19, 7.18], [3.06, 0.54, 5.2], [0.73, 9.57, 7.28], [5.24, 3.22, 2.89], [7.17, 3.75, 1.27], [6.82, 9.68, 0.69], [10.62, 6.91, 9.65], [2.92, 7.09, 7.41], [7.94, 1.73, 2.89], [5.16, 7.87, 1.63], [10.1, 2.75, 6.07], [8.42, 7.76, 4.79], [1.92, 9.38, 4.79], [6.71, 3.42, 5.19], [5.77, 0.74, 5.05], [1.98, 4.3, 7.21], [2.45, 1.67, 3.06], [7.77, 10.33, 9.21], [9.18, 10.44, 3.84], [2.88, 1.47, 9.75], [8.06, 6.78, 10.72], [3.69, 5.2, 2.69], [5.53, 4.98, 6.69], [2.23, 8.35, 10.2], [9.05, 4.15, 10.55], [5.96, 5.99, 4.03], [0.32, 8.71, 0.78], [8.31, 5.46, 6.12], [7.9, 2.9, 7.65], [2.06, 7.18, 2.62], [0.42, 2.46, 0.51], [8.73, 8.25, 2.18], [3.99, 9.72, 3.0], [2.16, 5.85, 10.93], [2.54, 3.61, 1.11], [3.64, 5.6, 5.23], [7.26, 9.87, 6.31], [5.23, 0.48, 1.66], [2.59, 10.82, 0.96], [3.35, 10.1, 7.62], [7.09, 1.53, 10.92], [8.93, 8.21, 7.88], [10.23, 4.71, 8.2], [0.4, 10.72, 9.8], [9.66, 0.35, 0.88], [5.21, 5.18, 0.46], [4.9, 0.01, 9.94], [4.88, 8.66, 5.83], [0.94, 4.11, 3.0], [5.28, 7.88, 8.47], [10.75, 1.93, 3.07], [4.73, 2.56, 0.45], [10.5, 1.96, 8.93], [7.43, 5.36, 8.51], [0.09, 6.09, 1.35], [1.36, 1.05, 6.98], [8.84, 5.4, 3.24], [4.69, 1.65, 7.53], [6.45, 9.42, 3.6], [0.69, 10.4, 2.77], [10.82, 6.58, 5.1]], "Ta": [[1.83, 5.41, 1.91], [5.15, 4.35, 4.54], [9.06, 5.63, 9.51], [3.56, 5.29, 7.15], [6.49, 2.03, 1.78], [2.48, 10.73, 3.37]]}}, "density": {"method": "The volume that VASP's r²SCAN+rVV10 gave after the learned potential's quench.", "known_error": "It was 4% from the measured density (root mean square) in 45 oxide glasses and dense films.", "g_per_cm3": 5.44}, "thermal_conductivity": {"method": "Calculated by the harmonic theory of Allen and Feldman, in r²SCAN+rVV10 without spin, by our plane-wave PAW DFT code. That relaxed the cell's atoms again at its volume, to 0.003 eV/Å, and found its force constants by perturbation theory, at 500 eV and Γ. They were interpolated to 4×4×4 wavevectors, with the long-ranged forces of the Born charges. A mode's diffusivity sums its couplings to the others by the heat flux, and we gave that sum's delta function a Gaussian's standard deviation of 1.2 meV, which is four spacings of the lower half of the modes. The modes have Bose–Einstein statistics, and the structure is frozen at every temperature. Anharmonicity, the long free paths of sound waves, any electrons' heat and a film's interfaces are left out.", "known_error": "It usually reads low, and it failed its check on films. For about 55 bulk oxide glasses at room temperature, it gave a median 0.8 of the measured value, and 0.65 to 1.1 for eight in ten. About a quarter of those were measured as diffusivities, which we multiplied by our own heat capacities. For 19 oxide and nitride films the median was 0.8 too, but that range was 0.5 to 1.6, and it predicted the changes between one laboratory's films no better than assuming none. In–Zn and In–Ga–Zn oxides read 0.45 to 0.75, and no oxide of Hf or Zr could be checked. Other temperatures are nearly unchecked, and the cold values can be much lower still, as Si₃N₄'s was at 100 K.", "at_300_k_w_per_m_k": 0.809, "along_x_y_and_z_at_300_k_w_per_m_k": [0.795, 0.792, 0.838], "by_temperature_w_per_m_k": {"100 K": 0.366, "150 K": 0.526, "200 K": 0.65, "250 K": 0.741, "300 K": 0.809, "400 K": 0.894, "500 K": 0.943, "600 K": 0.973}}, "dielectric_response": {"method": "Perturbation theory in r²SCAN+rVV10 by our DFT code, on a shifted 2×2×2 mesh, with the ions' part from the harmonic modes at Γ. One soft mode can dominate that part in a cell.", "known_error": "These weren't themselves checked against measurements. In 356 oxide cells both constants were a median 2% above those of a method in VASP, whose static constant erred by about 25% against measured oxides. That one was 1.6 to 1.8 times too high for five of nine films with much La or Zr, and only 0.4 to 0.6 of the four highest measured constants, those of Nb₂O₅, SrTa₂O₆, LaLuO₃ and a bismuth borate.", "electronic_dielectric_constant": 3.6, "static_dielectric_constant": 15.5, "mean_born_charges_e": {"Al": 2.8, "La": 4.11, "O": -2.17, "Ta": 5.2}}, "run_times": ["r²SCAN+rVV10 relaxation, perturbation theory with a field and Allen–Feldman sums in our DFT code (101 atoms): 557 s on 16 vCPUs (AMD EPYC)."]}